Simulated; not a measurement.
{"material": "amorphous Ge₀.₆Mg₀.₄O₁.₃₇N₀.₁₅ on SiGe₃", "family": "amorphous insulators on silicon, germanium and other cubic channels", "design": {"channel": "SiGe3", "host": "Ge", "guest": "Mg", "share": 0.4, "nitrogen": 0.1}, "what": "one periodic stack of amorphous Ge₀.₆Mg₀.₄O₁.₃₇N₀.₁₅ and SiGe₃(001), with two interfaces", "formula": "Mg23Ge98N10O92Si24", "method": "A stack is periodic, with two abrupt interfaces on SiGe₃(001), and has no native oxide, interlayer, hydrogen or fixed charge. The insulator has just enough extra anions to take the electrons of the faces' cut bonds. The channel is an unstrained, ordered cell of eight atoms, and not a random alloy. The insulator was melted and quenched between the faces by the learned potential PET-MAD, with every mass set to 25 u, under restraints that keep the channel whole, its back bonds free of anions, the anions apart and the film unpolarised. Then r²SCAN relaxed it for up to about eight steps at one k-point, with the channel's inner planes held, and lined up the two sides by the potentials at their atoms. The insulator's edges are medians over 6 cells of the glass alone, which PET-MAD quenched and r²SCAN relaxed. They are from PBE0 with 1/ε∞ of exact exchange, in one snapshot of PET-MAD's zero-point and 300 K vibrations. The channel's edges are HSE06's at r²SCAN's lattice, with the valence edge raised as spin–orbit coupling raises r²SCAN's. The code is our DFT code, but for the channel's lattice and spin–orbit shift and the glass's ε∞, which are VASP's.", "check_against_measurements": {"summary": "This method failed its check, against internal photoemission from one group on 12 channels and photoemission from seven groups on silicon. Between channels, a change in the insulator's conduction edge over the channel's valence edge was 0.68 eV off (root mean square), where 0.5 was allowed and predicting no change gives 0.70. A change of insulator was 0.69 eV off for electrons, against 0.64, and 0.87 for holes, against 0.92. Without silica, both were about twice as far off as predicting no change. Against internal photoemission, the conduction edges of insulators other than silica lay 0.5 eV too low on silicon, on average, and 0.5 eV too high on germanium. Barriers for holes were 0.7 eV too high on average, and Al₂O₃'s and HfO₂'s on silicon 0.9 to 2.3 eV too high. Nine of the alloy channels weren't compared, SiGe among them. The channel's gap, which the barrier for electrons subtracts, is unchecked, as are the density, the permittivity and the bonds.", "properties": {}}, "caveats": ["The potential feels no long-range field, and it sets where the ions near the interface end up, and so the interface's dipole. Melting eight pairs again in r²SCAN moved their mean barriers by up to 0.7 eV, and the standard errors leave that out.", "A stack has a gap if r²SCAN gives it over 0.3 eV at its one k-point. The others are averaged in, and the mean is unsound if they are the majority.", "By our own rule, a cell is partly crystallised if its cations' strongest Bragg peak is over half a perfect crystal's. Glassy ones have 0.15 to 0.4 of it, and some lie between.", "The hybrid's gaps of these glasses can miss those of real films by about 2 eV either way. Silica's is 9.9 eV against a measured 8.9 (Afanas'ev and Stesmans, 2000)."], "this_stack": {"electron_barrier_ev": 0.548, "hole_barrier_ev": 4.133, "r2scan_gap_at_one_k_point_ev": 0.632}, "mean_of_all_stacks": {"electron_barrier_ev": 1.176, "hole_barrier_ev": 3.507, "percent_with_a_gap": 50.0}, "partly_crystallised": false, "strongest_bragg_peak_of_the_cations": 0.197, "mean_atom_of_the_channel_faces": {"bonds_to_insulator_anions": 2.062, "bonds_to_insulator_cations": 0.062, "bonds_along_the_face": 0.0, "share_with_under_four_bonds": 0.0}, "largest_force_left_ev_angstrom": 0.149, "quench_ps": 14.1, "structure_from_learned_potential": {"lattice_angstrom": [[11.229, 0.0, 0.0], [0.0, 11.229, 0.0], [0.0, 0.0, 33.506]], "sites_fractional": [["Ge", 0.9967, 0.9735, 0.4187], ["Ge", 0.2487, 0.2716, 0.4202], ["Ge", 0.0318, 0.5313, 0.4131], ["Ge", 0.2349, 0.7524, 0.4121], ["Ge", 0.5317, 0.0044, 0.4233], ["Ge", 0.7297, 0.2274, 0.4182], ["Ge", 0.4792, 0.47, 0.4239], ["Ge", 0.778, 0.7668, 0.4205], ["Ge", 0.3688, 0.1123, 0.3842], ["Ge", 0.3798, 0.6215, 0.3795], ["Ge", 0.8742, 0.1158, 0.3786], ["Ge", 0.8705, 0.6222, 0.3757], ["Si", 0.1304, 0.3825, 0.373], ["Si", 0.1202, 0.8753, 0.3697], ["Si", 0.6196, 0.3703, 0.3783], ["Si", 0.6384, 0.8791, 0.3771], ["Si", 0.2497, 0.0011, 0.3358], ["Si", 0.2559, 0.5042, 0.3346], ["Si", 0.7531, 0.9997, 0.3347], ["Si", 0.744, 0.4941, 0.3369], ["Ge", 0.9991, 0.2497, 0.3371], ["Ge", 0.9948, 0.7469, 0.3331], ["Ge", 0.4928, 0.2445, 0.3381], ["Ge", 0.5056, 0.7515, 0.338], ["Ge", 0.1264, 0.1236, 0.2932], ["Ge", 0.3736, 0.3764, 0.2932], ["Ge", 0.1264, 0.6236, 0.2932], ["Ge", 0.3736, 0.8764, 0.2932], ["Ge", 0.6264, 0.1236, 0.2932], ["Ge", 0.8736, 0.3764, 0.2932], ["Ge", 0.6264, 0.6236, 0.2932], ["Ge", 0.8736, 0.8764, 0.2932], ["Ge", 0.0014, 0.9986, 0.2504], ["Ge", 0.2486, 0.2514, 0.2504], ["Ge", 0.0014, 0.4986, 0.2504], ["Ge", 0.2486, 0.7514, 0.2504], ["Ge", 0.5014, 0.9986, 0.2504], ["Ge", 0.7486, 0.2514, 0.2504], ["Ge", 0.5014, 0.4986, 0.2504], ["Ge", 0.7486, 0.7514, 0.2504], ["Ge", 0.3736, 0.1236, 0.2085], ["Ge", 0.3736, 0.6236, 0.2085], ["Ge", 0.8736, 0.1236, 0.2085], ["Ge", 0.8736, 0.6236, 0.2085], ["Si", 0.1264, 0.3764, 0.2085], ["Si", 0.1264, 0.8764, 0.2085], ["Si", 0.6264, 0.3764, 0.2085], ["Si", 0.6264, 0.8764, 0.2085], ["Si", 0.2486, 0.9986, 0.1676], ["Si", 0.2486, 0.4986, 0.1676], ["Si", 0.7486, 0.9986, 0.1676], ["Si", 0.7486, 0.4986, 0.1676], ["Ge", 0.0014, 0.2514, 0.1676], ["Ge", 0.0014, 0.7514, 0.1676], ["Ge", 0.5014, 0.2514, 0.1676], ["Ge", 0.5014, 0.7514, 0.1676], ["Ge", 0.1264, 0.1236, 0.1257], ["Ge", 0.3736, 0.3764, 0.1257], ["Ge", 0.1264, 0.6236, 0.1257], ["Ge", 0.3736, 0.8764, 0.1257], ["Ge", 0.6264, 0.1236, 0.1257], ["Ge", 0.8736, 0.3764, 0.1257], ["Ge", 0.6264, 0.6236, 0.1257], ["Ge", 0.8736, 0.8764, 0.1257], ["Ge", 0.0046, 0.9946, 0.0836], ["Ge", 0.2484, 0.2587, 0.0818], ["Ge", 0.0046, 0.4952, 0.0809], ["Ge", 0.2584, 0.7424, 0.0835], ["Ge", 0.5022, 0.9991, 0.0849], ["Ge", 0.7557, 0.2486, 0.0803], ["Ge", 0.4968, 0.5066, 0.0821], ["Ge", 0.7518, 0.7508, 0.0811], ["Ge", 0.3803, 0.131, 0.045], ["Ge", 0.3555, 0.608, 0.0351], ["Ge", 0.8861, 0.1097, 0.0378], ["Ge", 0.8889, 0.6317, 0.0387], ["Si", 0.129, 0.375, 0.0349], ["Si", 0.1416, 0.8777, 0.0461], ["Si", 0.6263, 0.3847, 0.043], ["Si", 0.6246, 0.8815, 0.0422], ["Si", 0.2684, 0.9973, 0.0071], ["Si", 0.1547, 0.5059, 0.9784], ["Si", 0.7252, 0.0199, 0.0007], ["Si", 0.7552, 0.5031, 0.0048], ["Ge", 0.0555, 0.1928, 0.9972], ["Ge", 0.0386, 0.7577, 0.9981], ["Ge", 0.5172, 0.239, 0.0019], ["Ge", 0.4651, 0.7851, 0.0042], ["O", 0.759, 0.4686, 0.517], ["O", 0.3831, 0.3263, 0.6303], ["O", 0.8511, 0.6063, 0.6277], ["O", 0.1274, 0.6463, 0.4295], ["Ge", 0.3441, 0.275, 0.7233], ["Ge", 0.9502, 0.8511, 0.9016], ["Mg", 0.629, 0.5405, 0.8457], ["N", 0.492, 0.2175, 0.7232], ["Ge", 0.2126, 0.3372, 0.8611], ["Mg", 0.4126, 0.2338, 0.574], ["O", 0.8005, 0.2649, 0.5935], ["Mg", 0.0988, 0.1821, 0.7286], ["O", 0.7286, 0.9814, 0.9553], ["O", 0.8491, 0.3803, 0.8985], ["O", 0.8582, 0.9897, 0.6813], ["Ge", 0.473, 0.4456, 0.6106], ["O", 0.7483, 0.1389, 0.8785], ["N", 0.8371, 0.5012, 0.7797], ["Mg", 0.4255, 0.5628, 0.7566], ["O", 0.5193, 0.5091, 0.4718], ["O", 0.6477, 0.1443, 0.9975], ["O", 0.1574, 0.2705, 0.4657], ["Mg", 0.9852, 0.4987, 0.6508], ["Ge", 0.5946, 0.6295, 0.9394], ["O", 0.341, 0.9108, 0.5256], ["Mg", 0.3485, 0.1521, 0.9184], ["O", 0.0307, 0.8009, 0.7783], ["Ge", 0.1441, 0.7633, 0.5642], ["O", 0.1146, 0.063, 0.5394], ["O", 0.2468, 0.1685, 0.5995], ["Ge", 0.3269, 0.6881, 0.625], ["O", 0.8308, 0.4043, 0.6665], ["O", 0.8954, 0.2644, 0.8267], ["O", 0.2883, 0.3685, 0.8168], ["N", 0.0418, 0.9807, 0.888], ["Mg", 0.2777, 0.1343, 0.808], ["O", 0.3658, 0.3645, 0.4362], ["O", 0.7589, 0.7017, 0.4671], ["O", 0.0287, 0.3231, 0.7582], ["O", 0.1928, 0.1824, 0.862], ["Mg", 0.1912, 0.9263, 0.4948], ["O", 0.1686, 0.8891, 0.5964], ["Ge", 0.4984, 0.0506, 0.8415], ["O", 0.3244, 0.4288, 0.7345], ["Ge", 0.7021, 0.8805, 0.5636], ["O", 0.4423, 0.5831, 0.6323], ["O", 0.0839, 0.799, 0.518], ["O", 0.6198, 0.4267, 0.6306], ["O", 0.999, 0.4835, 0.4622], ["O", 0.497, 0.5088, 0.9396], ["O", 0.2476, 0.2079, 0.7583], ["O", 0.155, 0.6478, 0.9873], ["Ge", 0.6938, 0.459, 0.7599], ["O", 0.28, 0.6836, 0.5749], ["O", 0.1304, 0.0196, 0.8098], ["Ge", 0.7175, 0.1604, 0.5634], ["O", 0.6839, 0.6093, 0.9808], ["O", 0.2684, 0.6006, 0.8908], ["Mg", 0.392, 0.5414, 0.5169], ["Ge", 0.7802, 0.2897, 0.8633], ["O", 0.8951, 0.0131, 0.8168], ["O", 0.4956, 0.0447, 0.8949], ["N", 0.6373, 0.8156, 0.6846], ["O", 0.8994, 0.8604, 0.4412], ["O", 0.6855, 0.626, 0.8971], ["O", 0.5067, 0.891, 0.4576], ["Mg", 0.5679, 0.8055, 0.8135], ["Ge", 0.7648, 0.9964, 0.8478], ["O", 0.4859, 0.1914, 0.8172], ["O", 0.6283, 0.123, 0.4409], ["Ge", 0.9814, 0.9358, 0.6536], ["O", 0.4562, 0.5287, 0.8601], ["N", 0.1776, 0.0831, 0.9736], ["O", 0.5039, 0.0227, 0.6557], ["N", 0.6291, 0.9846, 0.818], ["Ge", 0.2254, 0.2883, 0.6362], ["Ge", 0.1263, 0.9742, 0.9346], ["O", 0.6832, 0.1911, 0.6616], ["N", 0.7883, 0.8796, 0.8841], ["O", 0.0382, 0.6654, 0.5853], ["Mg", 0.6068, 0.1627, 0.7704], ["O", 0.6671, 0.5662, 0.7169], ["Mg", 0.0424, 0.1583, 0.4985], ["Ge", 0.1428, 0.0437, 0.5891], ["Ge", 0.472, 0.8489, 0.5088], ["Mg", 0.0257, 0.1168, 0.8483], ["O", 0.8253, 0.3084, 0.4503], ["O", 0.3461, 0.3372, 0.8931], ["O", 0.7891, 0.1973, 0.518], ["O", 0.9067, 0.8485, 0.6204], ["O", 0.207, 0.6489, 0.6558], ["O", 0.3617, 0.9912, 0.8271], ["Ge", 0.9316, 0.377, 0.9423], ["O", 0.0477, 0.0636, 0.6318], ["O", 0.3682, 0.9085, 0.984], ["O", 0.5573, 0.4724, 0.7852], ["Ge", 0.1779, 0.707, 0.7875], ["Ge", 0.8303, 0.3438, 0.5024], ["O", 0.5131, 0.7615, 0.9494], ["O", 0.1132, 0.3874, 0.6336], ["O", 0.0118, 0.615, 0.704], ["Ge", 0.535, 0.8714, 0.6458], ["Mg", 0.0847, 0.5958, 0.8637], ["O", 0.7005, 0.6927, 0.825], ["O", 0.2277, 0.7228, 0.737], ["O", 0.6106, 0.8283, 0.6036], ["Ge", 0.3642, 0.4859, 0.9131], ["O", 0.0829, 0.8614, 0.6849], ["O", 0.2319, 0.2303, 0.6856], ["Mg", 0.9457, 0.6377, 0.7599], ["N", 0.0266, 0.8492, 0.952], ["Ge", 0.5682, 0.1262, 0.6881], ["O", 0.4835, 0.2123, 0.9508], ["Ge", 0.6418, 0.7229, 0.7289], ["Mg", 0.4674, 0.3632, 0.8303], ["Mg", 0.6275, 0.1065, 0.931], ["O", 0.8186, 0.4002, 0.9777], ["O", 0.5691, 0.1839, 0.5702], ["O", 0.6004, 0.9238, 0.5276], ["O", 0.2721, 0.9598, 0.9107], ["O", 0.7381, 0.2991, 0.7607], ["Mg", 0.429, 0.8793, 0.9131], ["O", 0.3259, 0.6264, 0.7988], ["Mg", 0.9071, 0.7714, 0.4985], ["Ge", 0.746, 0.9219, 0.7072], ["O", 0.4966, 0.6948, 0.5163], ["Ge", 0.1284, 0.7156, 0.6951], ["O", 0.0921, 0.4233, 0.8702], ["O", 0.0659, 0.0269, 0.4616], ["O", 0.4522, 0.7779, 0.8608], ["Ge", 0.1076, 0.4084, 0.4911], ["N", 0.8045, 0.7607, 0.5502], ["O", 0.9908, 0.3236, 0.5163], ["O", 0.6563, 0.042, 0.7257], ["Ge", 0.7402, 0.3138, 0.6374], ["O", 0.654, 0.3659, 0.8497], ["O", 0.0914, 0.5756, 0.7929], ["N", 0.9435, 0.7009, 0.8782], ["O", 0.2651, 0.8505, 0.449], ["Ge", 0.0133, 0.9594, 0.7814], ["O", 0.776, 0.8035, 0.7442], ["O", 0.033, 0.4913, 0.9508], ["O", 0.5254, 0.7204, 0.7623], ["Ge", 0.3558, 0.6589, 0.8497], ["Ge", 0.8899, 0.7153, 0.5932], ["O", 0.7696, 0.018, 0.5765], ["O", 0.2244, 0.4821, 0.5106], ["Mg", 0.6522, 0.6002, 0.499], ["O", 0.2018, 0.7571, 0.8386], ["O", 0.3904, 0.8145, 0.6464], ["Ge", 0.8907, 0.3475, 0.7799], ["Mg", 0.7236, 0.5472, 0.6589], ["O", 0.9998, 0.239, 0.9484], ["O", 0.4422, 0.4207, 0.561], ["Mg", 0.1805, 0.4208, 0.7733], ["Ge", 0.7876, 0.7229, 0.8674], ["O", 0.2703, 0.4573, 0.9552], ["Mg", 0.2112, 0.9297, 0.8541], ["O", 0.0021, 0.0466, 0.7404]]}, "structure_after_r2scan": {"lattice_angstrom": [[11.229, 0.0, 0.0], [0.0, 11.229, 0.0], [0.0, 0.0, 33.506]], "sites_fractional": [["Ge", 0.9926, 0.9733, 0.4164], ["Ge", 0.2451, 0.2766, 0.4191], ["Ge", 0.0239, 0.5289, 0.4107], ["Ge", 0.2329, 0.7452, 0.414], ["Ge", 0.5254, 0.0099, 0.4204], ["Ge", 0.726, 0.225, 0.4171], ["Ge", 0.4757, 0.47, 0.4228], ["Ge", 0.7704, 0.7719, 0.4181], ["Ge", 0.3629, 0.1162, 0.3838], ["Ge", 0.3782, 0.6211, 0.3797], ["Ge", 0.872, 0.1167, 0.3778], ["Ge", 0.8651, 0.6246, 0.3751], ["Si", 0.1276, 0.3831, 0.3719], ["Si", 0.1238, 0.8724, 0.3713], ["Si", 0.6185, 0.371, 0.3787], ["Si", 0.6329, 0.8833, 0.3759], ["Si", 0.2481, 0.0003, 0.3354], ["Si", 0.2556, 0.5045, 0.3341], ["Si", 0.7525, 0.9993, 0.3337], ["Si", 0.7424, 0.4938, 0.3361], ["Ge", 0.9985, 0.249, 0.3359], ["Ge", 0.996, 0.7476, 0.3333], ["Ge", 0.4922, 0.2453, 0.3378], ["Ge", 0.5038, 0.7507, 0.3372], ["Ge", 0.1264, 0.1236, 0.2932], ["Ge", 0.3736, 0.3764, 0.2932], ["Ge", 0.1264, 0.6236, 0.2932], ["Ge", 0.3736, 0.8764, 0.2932], ["Ge", 0.6264, 0.1236, 0.2932], ["Ge", 0.8736, 0.3764, 0.2932], ["Ge", 0.6264, 0.6236, 0.2932], ["Ge", 0.8736, 0.8764, 0.2932], ["Ge", 0.0014, 0.9986, 0.2504], ["Ge", 0.2486, 0.2514, 0.2504], ["Ge", 0.0014, 0.4986, 0.2504], ["Ge", 0.2486, 0.7514, 0.2504], ["Ge", 0.5014, 0.9986, 0.2504], ["Ge", 0.7486, 0.2514, 0.2504], ["Ge", 0.5014, 0.4986, 0.2504], ["Ge", 0.7486, 0.7514, 0.2504], ["Ge", 0.3736, 0.1236, 0.2085], ["Ge", 0.3736, 0.6236, 0.2085], ["Ge", 0.8736, 0.1236, 0.2085], ["Ge", 0.8736, 0.6236, 0.2085], ["Si", 0.1264, 0.3764, 0.2085], ["Si", 0.1264, 0.8764, 0.2085], ["Si", 0.6264, 0.3764, 0.2085], ["Si", 0.6264, 0.8764, 0.2085], ["Si", 0.2486, 0.9986, 0.1676], ["Si", 0.2486, 0.4986, 0.1676], ["Si", 0.7486, 0.9986, 0.1676], ["Si", 0.7486, 0.4986, 0.1676], ["Ge", 0.0014, 0.2514, 0.1676], ["Ge", 0.0014, 0.7514, 0.1676], ["Ge", 0.5014, 0.2514, 0.1676], ["Ge", 0.5014, 0.7514, 0.1676], ["Ge", 0.1264, 0.1236, 0.1257], ["Ge", 0.3736, 0.3764, 0.1257], ["Ge", 0.1264, 0.6236, 0.1257], ["Ge", 0.3736, 0.8764, 0.1257], ["Ge", 0.6264, 0.1236, 0.1257], ["Ge", 0.8736, 0.3764, 0.1257], ["Ge", 0.6264, 0.6236, 0.1257], ["Ge", 0.8736, 0.8764, 0.1257], ["Ge", 0.0039, 0.9949, 0.0836], ["Ge", 0.2468, 0.2599, 0.0819], ["Ge", 0.0006, 0.4967, 0.0813], ["Ge", 0.2576, 0.7427, 0.0833], ["Ge", 0.5004, 0.9996, 0.0844], ["Ge", 0.7565, 0.2463, 0.0806], ["Ge", 0.4956, 0.5074, 0.0822], ["Ge", 0.7475, 0.7521, 0.0817], ["Ge", 0.3737, 0.1287, 0.0439], ["Ge", 0.348, 0.6018, 0.035], ["Ge", 0.883, 0.1054, 0.0364], ["Ge", 0.879, 0.6299, 0.0391], ["Si", 0.1226, 0.3764, 0.0352], ["Si", 0.1369, 0.8745, 0.0455], ["Si", 0.6252, 0.3817, 0.0441], ["Si", 0.6206, 0.8795, 0.0407], ["Si", 0.2618, 0.9935, 0.0053], ["Si", 0.1413, 0.5036, 0.9786], ["Si", 0.7216, 0.0172, 0.9995], ["Si", 0.7505, 0.4967, 0.0045], ["Ge", 0.0521, 0.1917, 0.9956], ["Ge", 0.025, 0.7542, 0.0], ["Ge", 0.5153, 0.2389, 0.0029], ["Ge", 0.4572, 0.7804, 0.0046], ["O", 0.7519, 0.4777, 0.5137], ["O", 0.3494, 0.3344, 0.6298], ["O", 0.8174, 0.6066, 0.6238], ["O", 0.1213, 0.6397, 0.428], ["Ge", 0.3088, 0.2658, 0.7231], ["Ge", 0.9142, 0.8516, 0.906], ["Mg", 0.5947, 0.5366, 0.8451], ["N", 0.4519, 0.199, 0.7246], ["Ge", 0.1783, 0.3294, 0.861], ["Mg", 0.3806, 0.2426, 0.5729], ["O", 0.7697, 0.2663, 0.5969], ["Mg", 0.0607, 0.172, 0.7276], ["O", 0.7283, 0.981, 0.9536], ["O", 0.8195, 0.3664, 0.9006], ["O", 0.8266, 0.9922, 0.681], ["Ge", 0.4424, 0.4522, 0.6103], ["O", 0.7183, 0.1327, 0.8776], ["N", 0.8047, 0.4962, 0.7779], ["Mg", 0.3935, 0.556, 0.7559], ["O", 0.5106, 0.5137, 0.4711], ["O", 0.6402, 0.1392, 0.9949], ["O", 0.15, 0.2725, 0.4645], ["Mg", 0.9511, 0.5054, 0.6493], ["Ge", 0.5756, 0.6173, 0.9396], ["O", 0.3244, 0.9279, 0.5247], ["Mg", 0.3342, 0.1677, 0.9257], ["O", 0.9918, 0.7884, 0.7795], ["Ge", 0.115, 0.771, 0.5647], ["O", 0.0858, 0.0683, 0.539], ["O", 0.2137, 0.1754, 0.5995], ["Ge", 0.2982, 0.6962, 0.625], ["O", 0.7986, 0.4154, 0.6672], ["O", 0.8608, 0.2608, 0.8256], ["O", 0.2529, 0.3665, 0.8171], ["N", 0.0115, 0.9756, 0.8904], ["Mg", 0.236, 0.121, 0.8071], ["O", 0.3615, 0.3667, 0.4371], ["O", 0.745, 0.7109, 0.4652], ["O", 0.9909, 0.312, 0.7565], ["O", 0.1518, 0.1772, 0.8581], ["Mg", 0.1765, 0.9224, 0.4934], ["O", 0.1368, 0.8973, 0.5968], ["Ge", 0.4638, 0.0476, 0.8439], ["O", 0.2949, 0.4198, 0.7342], ["Ge", 0.6743, 0.8873, 0.5611], ["O", 0.4132, 0.5905, 0.6319], ["O", 0.0594, 0.8056, 0.518], ["O", 0.5872, 0.4331, 0.6317], ["O", 0.9876, 0.4797, 0.4596], ["O", 0.4751, 0.4997, 0.9386], ["O", 0.2085, 0.2027, 0.7582], ["O", 0.1383, 0.6474, 0.9829], ["Ge", 0.6603, 0.4565, 0.7595], ["O", 0.2514, 0.6942, 0.5752], ["O", 0.0962, 0.0035, 0.8102], ["Ge", 0.6863, 0.1685, 0.5646], ["O", 0.6738, 0.5945, 0.9785], ["O", 0.2385, 0.5936, 0.8923], ["Mg", 0.376, 0.5459, 0.5131], ["Ge", 0.7492, 0.2848, 0.863], ["O", 0.8614, 0.0064, 0.8173], ["O", 0.4634, 0.0419, 0.8978], ["N", 0.6095, 0.8118, 0.6828], ["O", 0.8913, 0.8649, 0.4394], ["O", 0.6574, 0.6155, 0.8955], ["O", 0.4883, 0.8975, 0.4541], ["Mg", 0.5363, 0.7983, 0.814], ["Ge", 0.7303, 0.989, 0.8476], ["O", 0.4565, 0.187, 0.8184], ["O", 0.6206, 0.1257, 0.44], ["Ge", 0.9492, 0.9384, 0.6523], ["O", 0.4208, 0.5194, 0.8603], ["N", 0.1757, 0.0783, 0.9697], ["O", 0.4929, 0.0254, 0.6515], ["N", 0.5926, 0.9788, 0.8193], ["Ge", 0.193, 0.2943, 0.6362], ["Ge", 0.1051, 0.9616, 0.935], ["O", 0.6539, 0.2099, 0.6698], ["N", 0.7569, 0.8722, 0.8834], ["O", 0.01, 0.673, 0.5857], ["Mg", 0.5719, 0.1541, 0.7712], ["O", 0.6331, 0.5659, 0.7166], ["Mg", 0.034, 0.1611, 0.4943], ["Ge", 0.1095, 0.0513, 0.5886], ["Ge", 0.4473, 0.8565, 0.5047], ["Mg", 0.9918, 0.1044, 0.8488], ["O", 0.824, 0.2948, 0.4516], ["O", 0.3142, 0.3265, 0.8928], ["O", 0.7559, 0.2097, 0.5199], ["O", 0.8683, 0.8477, 0.6219], ["O", 0.1813, 0.6557, 0.6565], ["O", 0.3272, 0.9886, 0.8296], ["Ge", 0.9213, 0.3698, 0.9398], ["O", 0.0118, 0.0683, 0.6308], ["O", 0.3627, 0.9052, 0.9828], ["O", 0.5247, 0.469, 0.7852], ["Ge", 0.1437, 0.6929, 0.7867], ["Ge", 0.8164, 0.3462, 0.502], ["O", 0.4999, 0.7523, 0.9493], ["O", 0.0809, 0.3935, 0.6339], ["O", 0.9759, 0.6235, 0.6999], ["Ge", 0.5111, 0.8714, 0.6432], ["Mg", 0.0508, 0.5784, 0.8915], ["O", 0.6729, 0.6874, 0.8249], ["O", 0.1924, 0.7304, 0.7371], ["O", 0.5834, 0.8266, 0.6006], ["Ge", 0.3427, 0.4786, 0.9113], ["O", 0.0546, 0.8683, 0.6832], ["O", 0.1975, 0.2288, 0.6847], ["Mg", 0.9152, 0.629, 0.7572], ["N", 0.9967, 0.8503, 0.956], ["Ge", 0.5392, 0.1242, 0.6884], ["O", 0.478, 0.221, 0.9515], ["Ge", 0.6075, 0.7227, 0.7283], ["Mg", 0.4327, 0.3576, 0.8296], ["Mg", 0.6111, 0.1002, 0.9317], ["O", 0.8209, 0.3935, 0.9793], ["O", 0.5388, 0.1938, 0.5736], ["O", 0.5779, 0.9304, 0.524], ["O", 0.2368, 0.911, 0.9106], ["O", 0.7002, 0.2952, 0.7604], ["Mg", 0.402, 0.8655, 0.9141], ["O", 0.2933, 0.6152, 0.7979], ["Mg", 0.8867, 0.7819, 0.4967], ["Ge", 0.7162, 0.9196, 0.7063], ["O", 0.4746, 0.7031, 0.5137], ["Ge", 0.0965, 0.7216, 0.6946], ["O", 0.058, 0.4131, 0.8736], ["O", 0.063, 0.0257, 0.4596], ["O", 0.4209, 0.7662, 0.8602], ["Ge", 0.0936, 0.4082, 0.4899], ["N", 0.7803, 0.7702, 0.548], ["O", 0.9771, 0.3222, 0.5153], ["O", 0.6251, 0.0366, 0.7256], ["Ge", 0.7077, 0.3214, 0.6395], ["O", 0.6239, 0.3633, 0.8501], ["O", 0.062, 0.5611, 0.7826], ["N", 0.9128, 0.6961, 0.8852], ["O", 0.2632, 0.818, 0.4573], ["Ge", 0.9777, 0.946, 0.782], ["O", 0.7405, 0.804, 0.7441], ["O", 0.0202, 0.4925, 0.9471], ["O", 0.4922, 0.7174, 0.7619], ["Ge", 0.3154, 0.6546, 0.8489], ["Ge", 0.8597, 0.7197, 0.5914], ["O", 0.7366, 0.0246, 0.5771], ["O", 0.208, 0.4822, 0.5111], ["Mg", 0.6389, 0.6097, 0.4972], ["O", 0.1735, 0.749, 0.8365], ["O", 0.3638, 0.8225, 0.6458], ["Ge", 0.8549, 0.3418, 0.7786], ["Mg", 0.6917, 0.5578, 0.6578], ["O", 0.9975, 0.2368, 0.9463], ["O", 0.4163, 0.4277, 0.5605], ["Mg", 0.1474, 0.4081, 0.7715], ["Ge", 0.7616, 0.715, 0.8677], ["O", 0.2525, 0.4484, 0.9545], ["Mg", 0.1782, 0.9164, 0.8547], ["O", 0.9668, 0.0359, 0.7416]]}, "definitions": "The barrier for holes is the channel's valence edge less the insulator's, and that for electrons is the insulator's conduction edge less the channel's. By our own rule, the glass's valence edge passes over one filled level for every 20 anions, which in oxides usually puts it 0.2 to 0.7 eV under the highest, and with nitrogen can put it further. Its conduction edge passes over up to as many empty levels that are spread over fewer than ten atoms.", "run_times": ["r²SCAN and HSE06 on the channel's crystal in our DFT code (8 atoms): 227 s on 16 vCPUs (AMD EPYC).", "melt, quench and vibrations of the glass with PET-MAD, 6 runs (121 atoms): 3,193 to 3,471 s each on 4 vCPUs (AMD EPYC).", "r²SCAN relaxation of the glass in our DFT code, 6 runs (121 atoms): 292 to 993 s each on 16 vCPUs (AMD EPYC, Intel Xeon).", "levels of the glass in our DFT code, once with HSE06 and twice with dielectric-dependent PBE0, 6 runs (121 atoms): 410 to 2,894 s each on 16 vCPUs (AMD EPYC, Intel Xeon).", "melt and quench of the insulator on the channel with PET-MAD, 10 runs (247 atoms): 771 to 1,704 s each on 16 vCPUs (AMD EPYC, Intel Xeon).", "r²SCAN relaxation of the stack in our DFT code, 10 runs (247 atoms): 193 to 1,068 s each on 16 vCPUs (Intel Xeon)."]}